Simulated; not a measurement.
{"formula": "Sr3PoO6", "space_group": "P2_1/c", "property": "relaxed structure and formation energy", "method": {"name": "r²SCAN", "program": "our DFT code", "known_error": "On oxides and halides in our tests, it missed measured formation enthalpies by 0.07 eV per atom and volumes by 1% on average."}, "notes": ["A learned potential took the relaxation's first steps, and DFT finished it. No distortion of lower symmetry was looked for, except any that an order of spins or orbitals brings, so the crystal may be unstable against one.", "The values with spin–orbit coupling rest on a further run, with no atom moved. All the others leave it out. In our tests on six compounds, our DFT code and VASP differed by 0.01 eV per atom on average in the coupling's effect on the formation energy.", "The hull is built from a list of measured and predicted phases of these elements, in the same method. Most of those were relaxed by a learned potential and then loosely by DFT, which in a few left the potential's cell as it was.", "Without spin–orbit coupling, which lowers free atoms of Tl, Pb, Bi and Po, the cohesive energy is too high.", "The density takes Po's mass number as 209.", "A label such as Sr1 counts that element's sites, in the structure's order.", "Nearly all the compounds of Po from which the hull is built are copies of like elements' compounds, so a missing competing phase is likelier than usual.", "Polonium has no stable isotope, so this crystal is radioactive."], "caution": "Some of these results are doubtful; see the notes after them.", "structure": {"cell": {"a": 5.957, "b": 6.194, "c": 10.427, "beta": 124.99}, "sites": [["Sr", "2a", 0, 0, 0], ["Sr", "4e", 0.2607, 0.0509, 0.746], ["Po", "2d", 0.5, 0, 0.5], ["O", "4e", 0.166, 0.0531, 0.2754], ["O", "4e", 0.2695, 0.6798, 0.0482], ["O", "4e", 0.3956, 0.2282, 0.0682]], "relaxed_in": "r²SCAN", "before_relaxation": {"source": "a guess, made by putting other elements into another crystal's structure, with its cell estimated from like compounds, by learned potentials and a fit to DFT's volumes", "space_group": "P2_1/c", "cell": {"a": 5.959, "b": 6.164, "c": 10.398, "beta": 124.94}, "sites": [["Sr", "2a", 0, 0, 0], ["Sr", "4e", 0.2618, 0.0511, 0.7472], ["Po", "2d", 0.5, 0, 0.5], ["O", "4e", 0.1649, 0.0505, 0.2741], ["O", "4e", 0.2716, 0.6817, 0.0502], ["O", "4e", 0.392, 0.2263, 0.0662]]}}, "values": {"formation_energy_eV_per_atom": -2.33, "energy_above_hull_meV_per_atom": 0, "cohesive_energy_eV_per_atom": 4.79, "band_gap_eV": 2.42, "gap_is_direct": false, "least_direct_gap_eV": 2.65, "density_g_per_cm3": 5.98, "volume_Å3_per_atom": 15.76, "magnetic_order": "none", "formation_energy_with_spin_orbit_eV_per_atom": -2.258, "band_gap_with_spin_orbit_eV": 2.46, "least_direct_gap_with_spin_orbit_eV": 2.69, "dimensions_of_bonding": 3, "is_polar": false, "nearest_neighbours_Å": {"Po–O": 2.04, "Sr–O": 2.42}, "neighbours": {"Sr1": "6 O (2 at 2.42, 2 at 2.46 and 2 at 2.48 Å) [SrO₆ octahedron, angles 85 to 95°]", "Sr2": "8 O at 2.51 to 3.17 Å [1 more O at 3.61 Å]", "Po": "6 O (2 at 2.04, 2 at 2.05 and 2 at 2.06 Å) [PoO₆ octahedron]", "O1": "1 Po at 2.05 Å and 3 Sr (1 at 2.46, 1 at 2.51 and 1 at 2.57 Å)", "O2": "1 Po at 2.04 Å and 4 Sr (2 at 2.42 to 2.53 and 2 at 2.89 to 2.99 Å)", "O3": "1 Po at 2.06 Å and 4 Sr (3 at 2.48 to 2.77 and 1 at 3.17 Å)"}, "shortest_distances_of_other_pairs_Å": {"Sr–Sr": 3.49, "Sr–Po": 3.53}, "lowest_mixture_of_other_formulas": [{"formula": "Sr2PoO4", "space_group": "Pbam", "share_of_atoms": 0.7, "formation_energy_eV_per_atom": -2.263, "structure_is_by_analogy": true}, {"formula": "SrO2", "space_group": "C2/c", "share_of_atoms": 0.3, "formation_energy_eV_per_atom": -2.097, "structure_is_from": "OQMD"}], "energy_above_that_mixture_meV_per_atom": -117}, "notes_on_the_results": {"notes": ["Through its 6 O, Sr1 shares faces with 2 Sr, edges with 4 Sr, and corners with 2 Sr (Sr–O–Sr 108°) and 6 Po. Through its 8 O, Sr2 shares faces with 1 Sr and 1 Po, edges with 6 Sr and 2 Po, and corners with 7 Sr and 1 Po. Through its 6 O, Po shares faces with 2 Sr, edges with 4 Sr, and corners with 8 Sr.", "The formation energy is relative to fcc Sr (ferromagnetic in r²SCAN, unlike the real metal; the moments lower that metal by about 8 meV per Sr atom), simple cubic Po and O₂ molecules.", "The SrO₂ in the mixture lies 9 meV per atom below a measured form, which is in space group I4/mmm (COD 1010114).", "Another structure of this formula, one built by analogy with a form of Sr₃TeO₆, in space group P-1, lies 1 meV per atom above the crystal, which counts as a tie, and its volume is about 3% smaller.", "The relaxed crystal is itself among the listed phases, one built by analogy with a form of Sr₃TeO₆.", "No moments survive from a start with parallel spins.", "The band gap is indirect, from the zone-boundary point k = (0, 0.5, 0.5) to Γ. The least direct gap lies at Γ. Here k is in the reciprocal axes of the conventional cell.", "Spin–orbit coupling narrows the gap in r²SCAN little, if at all. In our tests on such compounds of Pb, Bi or Po, that gap was typically 20 to 30% narrower than HSE06's, which may itself be too wide."]}, "run_times": {"relaxation_and_ground_state": ["The learned potential PET-MAD, first guess at the structure, which DFT may not use (20 atoms): 9 s on 4 vCPUs (AMD EPYC).", "Our DFT code, r²SCAN single point, 2 runs (20 atoms): 33 s (24 k-points) and 78 s (36 k-points, spin-polarised) on 4 vCPUs (Intel Xeon).", "Our DFT code, r²SCAN single point (20 atoms, 120 k-points): 17 s on 16 vCPUs (Intel Xeon).", "Our DFT code, r²SCAN relaxation (20 atoms, 36 k-points, 6 steps): 44 s on 16 vCPUs (Intel Xeon).", "Our DFT code, r²SCAN single point with band energies, 2 runs (20 atoms, 36 k-points): 17 s (bands at 50 k-points) and 31 s (bands at 93 k-points) on 16 vCPUs (Intel Xeon).", "Our DFT code, r²SCAN single point with band energies (20 atoms, 36 k-points, bands at 15 k-points): 50 s on 4 vCPUs (Intel Xeon).", "Our DFT code, r²SCAN+SOC single point with band energies (20 atoms, 24 k-points, bands at 12 k-points): 78 s on 16 vCPUs (Intel Xeon).", "Together these used 61 vCPU-minutes."]}}